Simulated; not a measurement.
{"formula": "Ca2BrCl3", "space_group": "R-3m", "property": "spin–orbit splittings at the band edges", "method": {"name": "r²SCAN with spin–orbit coupling", "program": "dft", "known_error": "In our tests on 11 semiconductors with no atom heavier than tellurium, r²SCAN's split-off energies were typically 5% under the measured ones (in Carrier and Wei, arXiv:cond-mat/0403409), while its gaps are usually too narrow, and its spin splittings have had only one test against measurement (Sakano et al., arXiv:1205.3005)."}, "notes": ["The bands, and so the gap, were made self-consistent with spin–orbit coupling, with no atom moved.", "The crystal has an inversion, which with time reversal keeps every level twofold, so no band's spins are split.", "The remaining notes are on the crystal's structure and ground state.", "The gap of a halide in r²SCAN+rVV10 is typically 25 to 35% too narrow, by our tests."], "structure": {"cell": {"a": 8.262, "c": 17.484}, "sites": [["Ca", "3a", 0, 0, 0], ["Ca", "9e", 0.5, 0, 0], ["Br", "6c", 0, 0, 0.2406], ["Cl", "18h", 0.1652, 0.8348, 0.5888]], "relaxed_in": "r²SCAN+rVV10", "starting_structure": "a calculated one from the Alexandria database"}, "values": {"r²SCAN_gap_without_the_coupling_eV": 5.33, "r²SCAN_gap_with_the_coupling_eV": 5.28, "valence_top_at": "Γ", "conduction_bottom_at": "Γ", "valence_spin_splitting_meV": 0, "valence_spin_splitting_coefficient_α_eV_Å": 0, "conduction_spin_splitting_meV": 0, "conduction_spin_splitting_coefficient_α_eV_Å": 0}, "ground_state": {"method": "r²SCAN+rVV10", "program": "dft", "energy_above_hull_meV_per_atom": 24, "magnetic_order": "none"}, "notes_on_the_results": {"notes": ["Without the coupling, the conduction edge at Γ has three levels within 179 meV. With it, the second pair of levels there lies 179 meV higher than the first, and the third 179 meV higher. The closest fit to one threefold level has a split-off energy of under 1 meV. That doesn't count as a value, since unrelated levels can fit so small an energy by chance.", "Without the coupling, the valence edge isn't a threefold level that lies clear of the other bands, so it gets no split-off energy."]}, "run_times": {"this_property": ["r²SCAN single point, 2 runs (12 atoms): 5 s (3×3×3 k-mesh) and 8 s (5×5×5 k-mesh) on 4 vCPUs (AMD EPYC).", "r²SCAN single point with band energies, 2 runs (12 atoms, 3×3×3 k-mesh): 6 s (bands at 3 k-points) and 12 s (bands at 42 k-points) on 4 vCPUs (AMD EPYC).", "r²SCAN+SOC single point with band energies (12 atoms, 3×3×3 k-mesh, with a search for the band edges over many further k-points): 11 s on 16 vCPUs (Intel Xeon).", "Together these used 5.0 vCPU-minutes."]}}